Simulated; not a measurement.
{"material": "amorphous N₅₂Si₄₈ at 2.686 g/cm³", "nominal_atomic_percent": {"N": 52.0, "Si": 48.0}, "how_its_cells_were_made": "Learned potentials (NEPs) cooled 6 melts of about 100 atoms (starting temperature 4100 to 4500 K) at 7.2 to 470 K/ps, at the stated density. Of several coolings of each, the amorphous one of lowest energy was annealed by the learned potential PET-MAD. The amorphous ones were 5 from NEP89 and 1 from the NEP fitted to PBEsol. VASP, in r²SCAN+rVV10 without spin, then relaxed each glass's atoms at 0 K. Springs hindered gas molecules from forming while it was hot. The density is an input. So fast a quench leaves far more dangling bonds than a real film has, and the composition may really crystallise or unmix.", "cells": 5, "density": {"method": "It's an input.", "g_per_cm3": 2.69}, "pressure": {"method": "The static pressure at that density, in r²SCAN+rVV10 by our DFT code.", "known_error": "It was within 1.5 GPa of VASP's in 19 films. It depends on the quench, and isn't a prediction of a deposited film's stress.", "gpa": -6.8}, "thermal_conductivity": {"method": "Calculated by the harmonic theory of Allen and Feldman, in r²SCAN+rVV10 without spin, by our plane-wave PAW DFT code. That relaxed each cell's atoms again at its volume, to 0.003 eV/Å, and found its force constants by perturbation theory, at 500 eV and the k-point (¼, ¼, ¼). They were interpolated to 4×4×4 wavevectors, with the long-ranged forces of the Born charges. A mode's diffusivity sums its couplings to the others by the heat flux, and we gave that sum's delta function a Gaussian's standard deviation of 1.6 to 1.7 meV, which is four spacings of the lower half of the modes. The modes have Bose–Einstein statistics, and the structure is frozen at every temperature. Anharmonicity, the long free paths of sound waves, any electrons' heat and a film's interfaces are left out.", "known_error": "It failed its check, and can read far too low. For 17 films of silicon nitride, silicon and carbon at room temperature, it gave a median 0.7 of the measured value, and 0.4 to 1.0 for eight in ten. It told them apart no better than one constant does. Hydrogenated silicon came out at a third of the measured value, and a bulk diamond-like carbon at under a tenth. Three carbon films read 0.8 to 1.5 at room temperature, and 0.4 to 0.9 at 100 K.", "numerical_tests": "In tests on ten networks' cells, more k-points moved the value at 300 K by 1% or less, and the Born charges' forces by up to 3%. Twice the atoms raised silicon's by 11%. VASP's force constants, with our own sum, agreed within about 1% in one cell.", "cautions": ["Some of these results are doubtful; see the notes after them."], "at_300_k_w_per_m_k": 1.21, "its_standard_error_over_the_cells": 0.02, "by_cell_at_300_k_w_per_m_k": {"1": 1.23, "2": 1.18, "3": 1.17, "4": 1.25, "5": 1.25}, "thermal_diffusivity_at_300_k_mm2_per_s": 0.635, "by_temperature_w_per_m_k": {"100 K": 0.471, "150 K": 0.746, "200 K": 0.952, "250 K": 1.1, "300 K": 1.21, "400 K": 1.36, "500 K": 1.44, "600 K": 1.5}, "notes_on_the_results": {"cautions": ["In every cell, halving or doubling the Gaussian changes the value at 100 K by 17 to 23%."]}}, "minimum_thermal_conductivity": {"method": "Cahill and Pohl's formula, for comparison, with the speeds of sound from Voigt's averages of VASP's r²SCAN+rVV10 elastic constants. For those a learned potential proposed how the ions follow a strain.", "known_error": "For 17 films, the value at 300 K was a median 0.75 of the measured one, and 0.55 to 1.5 for eight in ten. It told them apart no better than one constant does.", "longitudinal_and_transverse_speeds_km_per_s": [9.46, 5.63], "at_300_k_w_per_m_k": 1.5, "at_high_temperature_w_per_m_k": 2.1}, "thermodynamics": {"method": "Our harmonic sums over the same r²SCAN+rVV10 modes of our DFT code, at constant volume.", "known_error": "They weren't checked against measurements. They leave out anharmonicity, expansion, the glass transition and the configurational entropy.", "heat_capacity_j_per_g_k": {"100 K": 0.174, "150 K": 0.333, "200 K": 0.481, "250 K": 0.607, "300 K": 0.711, "400 K": 0.861, "500 K": 0.958, "600 K": 1.02}, "vibrational_entropy_at_300_k_j_per_k_and_mole_of_atoms": 11.1, "zero_point_energy_mev_per_atom": 102.0}, "vibrations": {"method": "Our sums over the same harmonic r²SCAN+rVV10 modes and Allen–Feldman diffusivities of our DFT code, with the cells pooled. A participation ratio is 1 where all atoms share a mode's energy equally.", "known_error": "They weren't checked against measurements. In four cells of various glasses, VASP's wavenumbers agreed within about 5 cm⁻¹ (root mean square). So small a cell describes the lowest band poorly, and overstates a localised mode's participation ratio.", "columns": ["per cent of the modes", "their mean diffusivity in mm²/s", "per cent of the conductivity at 300 K", "their mean participation ratio at Γ", "per cent of the infrared intensity at Γ, by the Born charges of every cell"], "by_wavenumber_per_cm": {"0 to 100": [0.9, 3.361, 8.1, 0.12, 0.1], "100 to 200": [7.7, 1.111, 21.6, 0.41, 0.5], "200 to 300": [12.8, 0.751, 22.7, 0.5, 1.0], "300 to 400": [15.0, 0.666, 21.2, 0.49, 2.3], "400 to 500": [12.7, 0.522, 12.2, 0.48, 6.5], "500 to 600": [9.9, 0.419, 6.4, 0.42, 6.4], "600 to 700": [9.1, 0.259, 3.0, 0.33, 8.8], "700 to 800": [9.3, 0.172, 1.6, 0.22, 28.8], "800 to 900": [9.7, 0.216, 1.6, 0.23, 23.5], "900 to 1000": [7.5, 0.255, 1.1, 0.19, 14.7], "1000 to 1100": [3.9, 0.205, 0.4, 0.11, 5.4], "1100 to 1200": [1.1, 0.058, 0.0, 0.04, 1.0], "1200 to 1300": [0.1, 0.017, 0.0, 0.02, 0.4], "1300 to 1400": [0.1, 0.023, 0.0, 0.02, 0.5]}}, "dielectric_response": {"method": "Perturbation theory in r²SCAN+rVV10 by our DFT code, on a shifted 2×2×2 mesh, with the ions' part from the harmonic modes at Γ. One soft mode can dominate that part in a cell, so these are medians over every cell.", "known_error": "These weren't checked against measurements, and defect levels in a quenched cell's gap can inflate them. In 16 cells the electronic constant was a median 7% above that of a method in VASP, and the static one 11%.", "electronic_dielectric_constant": 5.1, "static_dielectric_constant": 9.37, "mean_born_charges_e": {"N": -2.62, "Si": 2.84}}, "notes_on_the_results": {"remarks": ["One melt gave no relaxation. The relaxation stalled."]}, "run_times": ["r²SCAN+rVV10 relaxation, perturbation theory with a field and Allen–Feldman sums in our DFT code, 5 runs (100 atoms): 568 to 937 s each on 16 vCPUs (AMD EPYC, Intel Xeon)."]}